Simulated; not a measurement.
{"formula": "CrH2", "space_group": "I4/mmm", "property": "surface energy and work function", "of": {"face": "(1 0 0)", "termination": "half a plane of CrH2, with CrH2 at 1.56 Å beneath it as cut"}, "method": {"name": "r²SCAN on a slab", "program": "dft", "known_error": "In our r²SCAN tests on four faces of Fe and Ni, work functions were 0.25 to 1.0 eV too low, and Fe's mean surface energy matched measurement; other magnets' are untested."}, "notes": ["The slab was started in the crystal's magnetic order, and no other was tried at the face.", "The surface stress is rough: in our test on one face of a metal, it went from 0.8 to 1.9 N/m with the mesh and the thickness.", "The moments are sizes, for each element's outermost atoms, however deep those lie. Each is within a sphere whose radius is about 0.4 of its atom's shortest bond, so a change in that bond at the face changes the value by that alone.", "The cut leaves half of one plane on each side, and a face that ends in a whole plane can have very different values.", "The cut breaks 31.0 Cr–Cr (3.03 Å) and 31.0 Cr–H (1.87 Å) bonds per nm², for the two new faces together.", "The slab is bare and stoichiometric. A learned potential (PET-OMat) chose its cut and starting positions, from which r²SCAN relaxed it. A reconstruction may have been missed, and no other thickness was tried.", "The remaining notes are on the crystal's structure and ground state.", "r²SCAN can give a metal moments that are too large, or that the real one lacks, and can choose the wrong order."], "caution": "The crystal's structure or ground state is in some doubt; see the notes after the results.", "structure": {"cell": {"a": 3.12, "c": 4.142}, "sites": [["Cr", "2a", 0, 0, 0], ["H", "4d", 0, 0.5, 0.25]], "relaxed_in": "r²SCAN", "starting_structure": "a calculated one from the Materials Project", "slab": {"atoms": 48, "thickness_A": 12.5, "surface_cell": {"a": 3.12, "b": 8.28, "gamma": 90.0}}}, "values": {"surface_energy_J_per_m2": 0.89, "work_function_eV": 4.01, "tensile_surface_stress_averaged_over_directions_N_per_m": 1.5, "outer_atoms_move_out_from_slab_middle_A": {"Cr": -0.25, "H": -0.01}, "moment_within_spheres_of_topmost_atoms_μB": {"Cr": 2.84}, "their_moment_within_spheres_in_the_crystal_μB": {"Cr": 2.45}}, "ground_state": {"method": "r²SCAN", "program": "dft", "energy_above_hull_meV_per_atom": 0, "magnetic_order": "antiferromagnetic"}, "notes_on_the_results": {"notes": ["Another cut of this face gives 1.19 J/m².", "The remaining notes are on the crystal's structure and ground state.", "The crystal's relaxation began in space group Fm-3m with 3 atoms in the primitive cell, and didn't keep that symmetry.", "Against the structure on which the magnetic orders were first compared, the lowest one's relaxation strains the crystal by up to 4.6%."]}, "run_times": {"this_property": ["The learned potential PET-OMat, first guess at the structure, which DFT may not use (6 atoms): 6 s on 4 vCPUs (AMD EPYC).", "The learned potential PET-OMat, screening and relaxations of candidate slabs, 3 runs (at most 96 atoms): from 33 s (1 face) to 1.9 min (12 faces) on 16 vCPUs, summing to 3.1 min.", "r²SCAN relaxation in a fixed cell, 5 runs (spin-polarised, cell with vacuum): from 20 s (30 atoms, 81 k-points, 5 steps) to 49 s (24 atoms, 108 k-points, 5 steps) on 16 vCPUs (Intel Xeon), summing to 2.9 min.", "r²SCAN single point, 9 runs (spin-polarised): from 6 s (12 atoms, 2,646 k-points) to 51 s (48 atoms, 126 k-points, cell with vacuum) on 16 vCPUs, summing to 3.8 min.", "Together these used 2.6 vCPU-hours.", "These runs were for 5 cuts of its faces together."]}}